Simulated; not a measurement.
{"formula": "GaAlAs2", "space_group": "I-42d", "property": "point defect", "of": {"defect": "Mg on Ga's site"}, "method": {"name": "r²SCAN supercell at one k-point, searched from several starting structures in PBEsol, corrected for its size, and set against HSE06's band edges", "program": "VASP 6.6.1, with our DFT code for the band edges and the permittivity, and pydefect 0.10.1 for the correction", "known_error": "Twenty-four acceptors' levels were 0.26 eV from measured ones on average, and mostly too deep; formation energies were 0.5 eV off for Schottky and Frenkel pairs, nearly all in halides, and a like calculation of neutral oxygen vacancies was 0.8 eV off."}, "notes": ["Charges from +1 to −1 were calculated, in a supercell of 48 atoms whose images lie 10.6 Å apart. There, at one mean-value k-point, away from Γ, VASP relaxed eight defect structures with PBEsol, and then, with r²SCAN, the best at each charge that the defect held. A relaxation stops, often at its first step in the second functional, once it is predicted to gain under 4 meV more in the first or 8 meV in the second, and that gain is counted. One that runs out of steps may have up to 50 meV left. The size correction (after Kumagai and Oba) uses a static permittivity of 11.7.", "Only the nearest neighbours are listed, so longer bonds may be left out.", "The remaining notes are on the crystal's structure and ground state.", "The gap in r²SCAN is typically 20 to 30% too narrow, by our tests."], "caution": "Some of these results are doubtful; see the notes after them.", "values": {"host_band_gap_eV": 2.08, "stable_charges": [0, -1], "transition_levels": [{"charges": "0/-1", "above_valence_band_eV": 0.05, "below_conduction_band_eV": 2.03, "kind": "shallow acceptor"}], "formation_energy_with_fermi_level_at_valence_band_top_eV": {"0": 1.18, "-1": 1.23}, "formation_energy_with_fermi_level_in_mid_gap_eV": 0.19, "growth_for_these_energies": {"favours_the_defect": "most", "chemical_potentials_from_elements_at_0_K_eV": {"Mg": -1.28, "Ga": -0.85}, "in_equilibrium_with": ["solid GaAs from the Materials Project", "solid Mg₃As₂ from the Materials Project", "solid MgAs₄ from the Materials Project"]}}, "structure": {"cell": {"a": 5.672, "c": 11.349}, "sites": [["Ga", "4a", 0, 0, 0], ["Al", "4b", 0, 0, 0.5], ["As", "8d", 0.2501, 0.25, 0.125]], "relaxed_in": "r²SCAN", "starting_structure": "a calculated one from the Alexandria database"}, "ground_state": {"method": "r²SCAN", "program": "our DFT code", "energy_above_hull_meV_per_atom": 4, "magnetic_order": "none"}, "notes_on_the_results": {"notes": ["Aligned by the mean electrostatic potential, HSE06's valence-band top lies 0.20 eV below r²SCAN's, and its conduction-band bottom 0.09 eV above r²SCAN's, whose gap is 1.79 eV with the supercell's settings. Unless it is said below, a deep level stays put while those edges move, so its depth changes by that edge's shift.", "The level (0/−1) is shallow: no deeper state of its hole was found by a search that began in PBEsol, and a hydrogen-like model with a calculated band mass of 0.52 free-electron masses binds it by roughly 0.052 eV.", "At a charge of −1, it has 4 As at 2.54 Å, where Ga had 4 As at 2.46 Å.", "These energies put the crystal 4 meV per atom above its competing phases of other formulas, which is within the functional's error, so it is taken as level with them, which narrows the chemical potentials' range or fixes them.", "With the Fermi level less than 0.85 eV below the conduction-band bottom its energy is below zero, so it would form until it had pushed the Fermi level back.", "Another form of this crystal is 1 meV per atom lower, so this one may be unstable to a distortion that this supercell can't hold."]}, "run_times": {"this_property": ["Our DFT code, r²SCAN single point (8 atoms, 75 k-points): 6 s on 4 vCPUs (AMD EPYC).", "Our DFT code, HSE06 single point with band energies (8 atoms, 75 k-points, bands at 3 k-points): 44 s on 16 vCPUs (AMD EPYC).", "Our DFT code, r²SCAN single point with band energies (8 atoms, 5×5×5 k-mesh, bands at 4 k-points): 7 s on 4 vCPUs (AMD EPYC).", "Our DFT code, r²SCAN DFPT Γ-point phonons, permittivity and Born charges with their ground state (8 atoms, 75 k-points, 7×7×7 k-mesh for the density and further k-points of its own for the field's response): 45 s on 16 vCPUs (AMD EPYC).", "pydefect, finite-size charge corrections, 7 runs: 1 to 3 s each on 4 vCPUs (AMD EPYC), summing to 14 s.", "Its runs, timed or not, include those on the perfect crystal, and any on an element, but not those behind its hull of competing phases."]}}